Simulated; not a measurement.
{"formula": "TbMnO3", "space_group": "Pnma", "property": "the electronic and static permittivities, Born charges and optical vibrations at Γ", "method": {"name": "the dielectric response, starting from the crystal as relaxed in PBE+U (U = 3.9 eV on Mn)", "program": "our DFT code", "run_in": "PBE+U", "as_run": ["Our DFT code calculated the response to a field and the vibrations at Γ by perturbation theory in PBE+U, for the relaxed crystal, in its magnetic order."], "by_quantity": ["birefringence: PBE+U, of the electrons alone, at long wavelengths; in size", "refractive index: PBE+U, of the electrons alone, at long wavelengths"], "in_general": "Perturbation theory gives the electronic permittivity and, except in most magnets, the Born charges. Where it can't take the ground state's functional, another stands in. Harmonic vibrations give the ions' part. Against measurements, r²SCAN's electronic permittivity was typically 5% off (HSE06's 2%), at worst 31% high or 66% low, and the top frequency 3%. Across 120 crystals, r²SCAN's static permittivity was typically 4% off below 20, and 21% above. Our DFT code gives the electrons' response and force constants. A repeat uses VASP. Our own scripts take slopes where runs give only forces or Berry phases, impose symmetry and sum rules, find the modes, and apply Gonze and Lee's formulas.", "caveats": ["In our tests r²SCAN's ε∞ was 7% above measurement in GaAs, but 29% in Cu₂O, whose band edge has d states.", "Our PAW files hold the 4f electrons of Tb in the core, as those of a trivalent ion, so its 4f moments and levels are left out unless a method treats that shell by name."]}, "notes": ["Our DFT code calculated the response to a field and the vibrations at Γ by perturbation theory in PBE+U, for the relaxed crystal, in its magnetic order."], "caution": "Some of these results are doubtful; see the notes after them.", "values": {"electronic_permittivity": 6.31, "static_permittivity": 19.7, "refractive_index": 2.511, "birefringence": 0.106, "lowest_optical_vibration_at_Γ_in_cm⁻¹": 76, "highest_vibration_at_Γ_without_the_longitudinal_shift_in_cm⁻¹": 578, "highest_vibration_at_Γ_with_the_longitudinal_shift_in_cm⁻¹": 637}, "structure": {"cell": {"a": 5.934, "b": 7.462, "c": 5.35}, "sites": [["Tb", "4c", 0.0839, 0.25, 0.4821], ["Mn", "4a", 0, 0, 0], ["O", "4c", 0.4592, 0.25, 0.6164], ["O", "8d", 0.1711, 0.5549, 0.7027]], "relaxed_in": "PBE+U (U = 3.9 eV on Mn)", "starting_structure": "a measured one from the Crystallography Open Database"}, "notes_on_the_results": {"notes": ["Electronic permittivity ε∞, with the ions held: 6.12 along a, 6.15 along b and 6.65 along c, with a mean of 6.31. Well below the gap and above the vibrations, the mean gives a refractive index of 2.511, and the birefringence is 0.106. In PBE+U, whose gaps are usually too narrow, the least direct gap is only 0.59 eV, so the index and the figures that follow from it may be too large. In our tests r²SCAN's ε∞ was 7% above measurement in GaAs, but 29% in Cu₂O, whose band edge has d states.", "Born charges in e, as means over directions: Tb +3.87 (principal values +3.60, +3.68 and +4.31), Mn +3.20 (principal values +2.66, +3.41 and +3.54), O1 −2.30 (principal values −3.06, −2.08 and −1.77), O2 −2.38 (principal values −2.98, −2.23 and −1.93).", "Static permittivity, with the ions free and the cell held: 17.2 along a, 19.2 along b and 22.9 along c, with a mean of 19.7. Of the 13.4 that the ions add to the mean, 2.24 comes from the vibration at 148 cm⁻¹ (kinetic energy 38% O, 34% Tb and 28% Mn), 2.01 from that at 167 cm⁻¹ (34% Tb, 34% Mn and 32% O) and 2.01 from that at 236 cm⁻¹ (50% O and 45% Mn). The lowest vibration that adds 0.1 or more is at 111 cm⁻¹ (74% Tb and 22% Mn), and adds 0.21. The polar vibrations' mean frequency, weighted by what each adds and taken over inverse squares, is 209 cm⁻¹.", "Optical vibrations at Γ, without the longitudinal shift, run from 76 to 578 cm⁻¹, and number 57. The lowest one's kinetic energy is 83% Tb and 14% Mn, and the highest one's 98% O. With the field that a long polar wave brings, the highest frequency in any direction is 637 cm⁻¹, and that vibration's kinetic energy is 79% O and 19% Mn."], "on_the_method": {"caveats": ["In PBE+U, whose gaps are usually too narrow, the least direct gap is only 0.59 eV, so the index and the figures that follow from it may be too large."]}}, "run_times": {"this_calculation": ["Our DFT code, PBE+U DFPT Γ-point phonons, permittivity and Born charges with their ground state (20 atoms, 160 k-points, 640-point k-mesh for the field's response in a reduced basis, spin-polarised): 22 min on 16 vCPUs (AMD EPYC)."]}}